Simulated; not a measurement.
{"series": "Guests put into the same voids of amorphous Zr₄₁Si₁₁N₄₈, in which only the guest changes", "guest": "La", "host": "amorphous Zr₄₁Si₁₁N₄₈", "what": "One extra La atom, put in turn into each cell's roomiest void and the roomiest that lies 4.5 Å or more from that, and the lowest way that was found out of the place in which it comes to rest. That can be the site of a host atom, which it has pushed away. These are single hops, often uphill or with neighbours moving too, and not a path across the film.", "method": "Plane-wave PAW DFT in our DFT code, in neutral cells at the host's own lattice, with a Gaussian smearing of 0.1 eV and no vibrational terms. r²SCAN relaxed the atoms to about 0.025 eV/Å, and ran climbing-image elastic bands to 0.06, at the one k-point (¼, ¼, ¼) and without the program's default test that a top has only one unstable direction. Its energies are single points with a search for lower electronic states, on a shifted 2×2×2 mesh, with a smooth cutoff centred on 510 eV, and are extrapolated to no smearing. PBEsol and RPBE have the same structures, scaled to the host's volume in that functional, with no relaxation or search of their own, so a very low barrier can come out negative. They start from r²SCAN's state, or for a foreign guest from V to Ni afresh, with a moment on it.", "search": "The learned potential PET-MAD-S 1.6 let the guest fall, up to six times, to any lower state that it found within 2 Å or behind a barrier under 0.3 eV. It then pulled it in up to 16 directions until it rested in a well 2 Å or more away, and relaxed up to six of those paths. r²SCAN ran up to four of the lowest. From r²SCAN's start, another learned potential then made bands to up to 32 points around the guest, and r²SCAN ran up to three of the lowest. Where r²SCAN met a lower start, both searches proposed again from there, for up to six rounds in all. r²SCAN's lowest band from the last start that moves the guest 1.8 Å or more is given, with any that ends in a well preferred.", "definitions": "The solution energy is the cell's with the guest, less the host's and that of an atom of the guest's element. Where the host relaxed to a lower state once the guest was taken out, that state is the reference (host_settled_by_eV). The barrier is the path's top over its start, and the top over the element is the sum of those two. Any settling of the glass along the path counts in its top and end. Where the guest's resting place includes the chief moves of a still lower state, which the same cell reached once a guest was taken out in another run, that one is the reference (host_settled_in_another_run_by_eV). An element's reference is its crystal, relaxed in each functional: double hexagonal close-packed La. A rate is (kT/h) exp(−barrier/kT), with that prefactor assumed, for a guest that is already at the start. It ignores the hop back, and so is no rate of diffusion. Neighbours lie within 0.45 Å of the sum of the two covalent radii. Charges and volumes are Bader's, and are null where the program warned of unstable basins at or beside the guest, and for Be, whose charges proved erratic. Moments are Hirshfeld's, and in a host that is otherwise no magnet a small one on the cell alone may be an artefact. atoms_near lists those within 3.6 Å of the guest, by their x, y and z from it in Å. band is at the one k-point, and gives each image's distance of the guest from its start in Å, and its energy in eV. Of the other bands, an unfinished one was usually stopped as too high, so its top is no saddle, and one to no well ends under 0.05 eV below its top. band's_warnings are the program's own codes. estimated_change_at_a_relaxed_volume_eV comes from the pressures and the bulk modulus, and isn't included in any value.", "lab_check": "This missed its check. It rests on three loose measurements of Cu's activation energy, with a mark of 25% on average. The last probably includes the energy of solution, and our mean top over the element is 58% under it. We found no value that we could use for amorphous Ta–N, Ta–Si–N, Ti–Si–N, W–N or a carbide. In 32 scored cases in metallic glasses the same barrier was on average 53% off, and too low in all. So these single hops' barriers and rates shouldn't be taken for those of long-range diffusion. No solution energy was checked.", "known_errors": "Sites differ, so in nitrides and carbides a case's mean solution energy has a standard error of about 0.24 eV (34% of its typical size), and its mean barrier one of 0.23 eV (18%). In other hosts those are 0.16 eV (26%) and 0.18 eV (16%). A missed path leaves a barrier too high, and a missed site leaves a solution energy too high and usually its barrier too low. A settling of the glass that no run exposed counts as binding, and leaves a solution energy too low. The later rounds of the search lowered the first round's top by over 0.1 eV in 161 of 791 voids. In 5% of hops the motion across the top is chiefly the host's, so the barrier of the guest's own step may differ. In 15 cases, a search twice as hard from another seed moved 90 solution energies by a mean of 0.24 eV (31% of their mean size): 22 down and 14 up by over 0.1 eV, and at worst by 2.0. It moved 88 barriers by a mean of 0.29 eV (22% of their mean size): 22 down and 24 up by over 0.1 eV, and at worst by 2.5. It moved those 15 cases' mean barriers by a mean of 0.16 eV (12% of their mean size). Going from the one k-point to the mesh moved 1309 barriers of voids and vacancies by a mean of 0.05 eV (5% of their mean size), and a 3×3×3 mesh then moved 16 voids' barriers by a mean of 0.02 eV (1% of their mean size). VASP's r²SCAN, on the same structures, differed from 23 barriers by a mean of 0.005 eV (0.5% of their mean size). The test of a top's order left 13 voids' barriers unchanged, 12 of them in metallic glasses. Three more, in trial cells of nitrides, gave no comparison, as the repeat found a lower start. No larger cell was tried.", "the_host": {"cells": "3 periodic cells with no surface, chosen from four or five for a low energy and no strong Bragg peak, though so small a cell can be partly ordered or demixed. Learned potentials quenched them from the melt (NEP89, under 1 GPa, at about 100 and 500 K/ps; PET-MAD-S 1.6 at about 200 K/ps), with springs to keep hot anions from pairing. The learned PET-MAD-S 1.6 annealed each briefly and kept whichever of 430 or more local disturbances, swaps of unlike atoms among them, lowered it, and r²SCAN relaxed it to about zero stress. Such a glass can still settle further, and a deposited film can be more porous, less pure or crystalline.", "atoms_in_a_cell": {"N": 54, "Si": 12, "Zr": 46}, "in_r²SCAN_without_spin": {"density_g_cm3": 5.44, "one_cell's_rough_bulk_modulus_GPa": 140, "states_at_the_Fermi_level_per_eV_and_atom": 0.15}}, "over_the_voids": {"solution_energy_eV": {"count": 6, "mean": {"r²SCAN": -0.54, "PBEsol": -1.07, "RPBE": -0.35}, "r²SCAN's_range": [-1.69, 0.29], "r²SCAN's_standard_error": 0.29, "methods'_agreement_beyond_0.05_eV": {"on_each_member's_sign": {"agree": 4, "disagree": 2}, "on_each_pair's_order": {"agree": 15, "disagree": 0}}}, "barrier_eV": {"count": 6, "mean": {"r²SCAN": 2.24, "PBEsol": 2.19, "RPBE": 1.96}, "r²SCAN's_range": [1.04, 4.02], "r²SCAN's_standard_error": 0.44, "methods'_agreement_beyond_0.05_eV": {"on_each_member's_sign": {"agree": 6, "disagree": 0}, "on_each_pair's_order": {"agree": 14, "disagree": 0, "too_close_to_tell": 1}}}, "top_over_the_element_eV": {"count": 6, "mean": {"r²SCAN": 1.7, "PBEsol": 1.12, "RPBE": 1.61}, "r²SCAN's_range": [0.02, 3.37], "r²SCAN's_standard_error": 0.45, "methods'_agreement_beyond_0.05_eV": {"on_each_member's_sign": {"agree": 5, "disagree": 0, "too_close_to_tell": 1}, "on_each_pair's_order": {"agree": 14, "disagree": 1}}}}, "voids": [{"cell": 1, "solution_energy_eV": {"r²SCAN": 0.29, "PBEsol": -0.33, "RPBE": 0.59}, "barrier_eV": {"r²SCAN": 1.04, "PBEsol": 0.99, "RPBE": 0.79}, "top_over_the_element_eV": {"r²SCAN": 1.33, "PBEsol": 0.66, "RPBE": 1.38}, "end_over_start_eV": {"r²SCAN": 0.17, "PBEsol": 0.14, "RPBE": 0.02}, "log10_of_the_hop's_rate_per_s": {"100 °C": {"r²SCAN": -1.2, "PBEsol": -0.5, "RPBE": 2.2, "spread": 3.4}, "400 °C": {"r²SCAN": 5.3, "PBEsol": 5.7, "RPBE": 7.2, "spread": 1.9}}, "in_r²SCAN": {"start's_distance_from_the_void_Å": 1.4, "at_the_start": {"neighbours": {"N": {"count": 5, "shortest_Å": 2.53, "mean_Å": 2.79}, "Si": {"count": 2, "shortest_Å": 2.89, "mean_Å": 3.01}, "Zr": {"count": 9, "shortest_Å": 3.16, "mean_Å": 3.62}}, "charge_e": 1.53, "volume_Å³": 21.8, "moment_μB": 0.0, "atoms_near": "N 2.26 -0.46 1.02; N 0.00 -2.63 -0.11; N -1.69 2.17 -0.26; N 0.61 2.40 1.47; Si -0.05 0.13 -2.89; Si 1.21 2.11 -1.97; N -2.76 0.30 1.49; Zr 2.51 1.88 0.38; Zr -1.53 1.97 2.00; Zr 1.22 -2.36 2.06; Zr -3.28 0.63 -0.54; Zr -1.30 -2.55 -1.92; N -0.78 -2.44 2.52"}, "host_atoms_displaced_over_1_Å_at_the_start": {"N": 1, "Zr": 2}, "rise_in_the_cell's_pressure_on_insertion_GPa": 0.33, "estimated_change_at_a_relaxed_volume_eV": {"solution_energy": 0.0, "barrier": -0.05}, "at_the_top": {"neighbours": {"N": {"count": 3, "shortest_Å": 2.33, "mean_Å": 2.5}, "Si": {"count": 2, "shortest_Å": 2.77, "mean_Å": 2.99}, "Zr": {"count": 9, "shortest_Å": 3.25, "mean_Å": 3.7}}, "charge_e": 1.54, "volume_Å³": 22.4, "moment_μB": 0.0, "atoms_near": "N -0.88 -2.09 0.53; N 1.61 0.15 1.71; Si -0.83 0.89 -2.49; N 1.52 -1.96 -1.31; Si 0.45 2.87 -1.34; Zr -2.24 -1.95 -1.32; Zr 1.71 2.57 1.07; Zr 0.39 -1.70 2.82; Zr 1.70 -0.57 -2.93"}, "moving_most_across_the_top": "the guest", "at_the_end": {"neighbours": {"N": {"count": 4, "shortest_Å": 2.37, "mean_Å": 2.55}, "Si": {"count": 2, "shortest_Å": 2.92, "mean_Å": 3.07}, "Zr": {"count": 8, "shortest_Å": 3.17, "mean_Å": 3.53}}, "charge_e": 1.59, "volume_Å³": 20.9, "moment_μB": 0.0}, "jump_Å": 2.25, "neighbours_left_behind": 9, "other_atoms_that_moved_over_1_Å": [], "band": [[0.0, 0.0], [0.1, 0.06], [0.4, 0.37], [0.8, 0.85], [1.2, 1.06], [1.6, 0.9], [1.9, 0.66], [2.1, 0.45], [2.2, 0.31], [2.2, 0.24]], "other_bands'_tops_eV": ["1.06", "1.07"], "moved_with_spin": false, "rise_in_the_cell's_pressure_from_start_to_top_GPa": 0.88}}, {"cell": 1, "solution_energy_eV": {"r²SCAN": 0.0, "PBEsol": -0.46, "RPBE": 0.11}, "barrier_eV": {"r²SCAN": 1.42, "PBEsol": 1.33, "RPBE": 1.37}, "top_over_the_element_eV": {"r²SCAN": 1.42, "PBEsol": 0.87, "RPBE": 1.48}, "end_over_start_eV": {"r²SCAN": -0.5, "PBEsol": -0.75, "RPBE": -0.45}, "log10_of_the_hop's_rate_per_s": {"100 °C": {"r²SCAN": -6.2, "PBEsol": -5.1, "RPBE": -5.6, "spread": 1.1}, "400 °C": {"r²SCAN": 2.5, "PBEsol": 3.2, "RPBE": 2.9, "spread": 0.7}}, "host_settled_by_eV": {"r²SCAN": 0.08}, "in_r²SCAN": {"start's_distance_from_the_void_Å": 1.8, "at_the_start": {"neighbours": {"N": {"count": 5, "shortest_Å": 2.35, "mean_Å": 2.76}, "Si": {"count": 3, "shortest_Å": 2.98, "mean_Å": 3.16}, "Zr": {"count": 9, "shortest_Å": 3.08, "mean_Å": 3.6}}, "charge_e": 1.48, "volume_Å³": 21.9, "moment_μB": 0.0, "atoms_near": "N 1.02 1.27 1.70; N -0.85 -1.91 -1.55; N 1.54 -1.91 1.14; N -2.77 -0.09 -0.92; Si -1.80 -0.70 -2.27; Zr 2.89 -1.07 -0.18; Si -1.99 -0.78 2.31; N -1.19 0.78 -2.87; Zr -2.37 -2.34 0.04; Si 1.78 -0.20 -2.84; Zr -0.69 2.44 2.22; Zr 2.24 2.62 0.63"}, "host_atoms_displaced_over_1_Å_at_the_start": {"Zr": 2}, "rise_in_the_cell's_pressure_on_insertion_GPa": 1.97, "estimated_change_at_a_relaxed_volume_eV": {"solution_energy": -0.14, "barrier": 0.03}, "at_the_top": {"neighbours": {"N": {"count": 4, "shortest_Å": 2.22, "mean_Å": 2.68}, "Si": {"count": 2, "shortest_Å": 3.06, "mean_Å": 3.11}, "Zr": {"count": 10, "shortest_Å": 3.28, "mean_Å": 3.72}}, "charge_e": 1.67, "volume_Å³": 22.3, "moment_μB": 0.0, "atoms_near": "N 2.02 -0.06 0.91; N -0.12 -2.26 -1.66; N -2.36 -0.68 -1.36; N 0.68 2.74 0.57; Si -1.66 -1.75 1.88; Si -1.22 -1.34 -2.60; Zr 2.74 1.80 0.04; Zr -3.32 0.52 0.25; Zr -0.54 2.41 2.38; Zr 3.02 -1.61 -0.44; N -2.44 1.57 1.96; N -0.78 0.05 -3.46"}, "moving_most_across_the_top": "the guest", "at_the_end": {"neighbours": {"N": {"count": 6, "shortest_Å": 2.27, "mean_Å": 2.69}, "Si": {"count": 1, "shortest_Å": 3.15, "mean_Å": 3.15}, "Zr": {"count": 11, "shortest_Å": 3.04, "mean_Å": 3.68}}, "charge_e": 1.76, "volume_Å³": 20.3, "moment_μB": 0.0}, "jump_Å": 2.51, "neighbours_left_behind": 9, "other_atoms_that_moved_over_1_Å": ["Zr 2.6", "Zr 1.5", "N 1.0"], "band": [[0.0, 0.0], [0.2, 0.62], [0.5, 1.22], [1.1, 1.45], [1.4, 1.3], [1.5, 1.26], [1.8, 0.88], [2.0, 0.64], [2.2, 0.22], [2.4, -0.32], [2.5, -0.48]], "other_bands'_tops_eV": ["2.07", "3.82 (unfinished)"], "moved_with_spin": false, "rise_in_the_cell's_pressure_from_start_to_top_GPa": -0.25}}, {"cell": 2, "solution_energy_eV": {"r²SCAN": -0.9, "PBEsol": -1.37, "RPBE": -0.74}, "barrier_eV": {"r²SCAN": 2.79, "PBEsol": 2.86, "RPBE": 2.45}, "top_over_the_element_eV": {"r²SCAN": 1.89, "PBEsol": 1.49, "RPBE": 1.71}, "end_over_start_eV": {"r²SCAN": 0.7, "PBEsol": 0.68, "RPBE": 0.69}, "log10_of_the_hop's_rate_per_s": {"100 °C": {"r²SCAN": -24.8, "PBEsol": -25.7, "RPBE": -20.2, "spread": 5.5}, "400 °C": {"r²SCAN": -7.8, "PBEsol": -8.3, "RPBE": -5.2, "spread": 3.1}}, "in_r²SCAN": {"start's_distance_from_the_void_Å": 0.2, "at_the_start": {"neighbours": {"N": {"count": 5, "shortest_Å": 2.43, "mean_Å": 2.74}, "Si": {"count": 3, "shortest_Å": 2.79, "mean_Å": 3.04}, "Zr": {"count": 11, "shortest_Å": 3.11, "mean_Å": 3.68}}, "charge_e": 1.47, "volume_Å³": 19.7, "moment_μB": 0.0, "atoms_near": "N -1.38 -1.19 1.60; N -1.96 0.19 -1.70; N -0.54 -2.43 -1.21; Si 2.21 -1.32 -1.06; N 2.04 -0.48 1.94; Si 0.93 2.44 -1.17; N -0.33 1.86 2.36; Zr -2.45 -1.88 -0.40; Zr -0.26 -0.18 3.17; Zr -2.43 1.99 -0.64; Zr 3.10 1.14 0.33; Si 2.32 -2.14 1.41; N -3.19 1.08 1.14"}, "host_atoms_displaced_over_1_Å_at_the_start": {}, "rise_in_the_cell's_pressure_on_insertion_GPa": 1.46, "estimated_change_at_a_relaxed_volume_eV": {"solution_energy": -0.07, "barrier": -0.27}, "at_the_top": {"neighbours": {"N": {"count": 4, "shortest_Å": 2.38, "mean_Å": 2.65}, "Si": {"count": 4, "shortest_Å": 2.8, "mean_Å": 3.1}, "Zr": {"count": 8, "shortest_Å": 3.36, "mean_Å": 3.72}}, "charge_e": 1.65, "volume_Å³": 22.6, "moment_μB": 0.0, "atoms_near": "N 0.25 0.74 2.25; N -1.87 -0.88 1.36; N -0.18 -2.52 -0.66; Si -0.66 -0.72 2.63; Si -0.14 0.34 -2.88; N 2.42 -1.36 1.43; Si 1.35 1.92 -2.19; Zr 0.88 -2.04 -2.51; Si 0.17 2.46 2.46; Zr 3.50 -0.50 -0.27; Zr -2.25 -2.18 -1.73; Zr 1.77 -3.11 0.27"}, "moving_most_across_the_top": "the guest", "at_the_end": {"neighbours": {"N": {"count": 5, "shortest_Å": 2.35, "mean_Å": 2.71}, "Si": {"count": 4, "shortest_Å": 2.87, "mean_Å": 3.13}, "Zr": {"count": 9, "shortest_Å": 3.11, "mean_Å": 3.62}}, "charge_e": 1.56, "volume_Å³": 20.3, "moment_μB": 0.0, "cell's_moment_μB": 0.5}, "jump_Å": 4.13, "neighbours_left_behind": 13, "other_atoms_that_moved_over_1_Å": ["Si 2.6", "N 1.4"], "band": [[0.0, 0.0], [0.2, 0.65], [0.5, 0.53], [1.1, 0.76], [1.8, 1.29], [2.6, 1.81], [3.7, 2.66], [4.0, 2.46], [4.1, 1.82], [4.1, 0.7], [4.1, 0.65]], "other_bands'_tops_eV": ["2.73", "2.94 (unfinished)", "3.00 (unfinished)"], "moved_with_spin": false, "rise_in_the_cell's_pressure_from_start_to_top_GPa": 1.68}}, {"cell": 2, "solution_energy_eV": {"r²SCAN": -0.65, "PBEsol": -1.08, "RPBE": -0.38}, "barrier_eV": {"r²SCAN": 4.02, "PBEsol": 3.78, "RPBE": 3.77}, "top_over_the_element_eV": {"r²SCAN": 3.37, "PBEsol": 2.7, "RPBE": 3.38}, "end_over_start_eV": {"r²SCAN": 3.28, "PBEsol": 3.03, "RPBE": 3.08}, "log10_of_the_hop's_rate_per_s": {"100 °C": {"r²SCAN": -41.3, "PBEsol": -38.2, "RPBE": -38.0, "spread": 3.3}, "400 °C": {"r²SCAN": -16.9, "PBEsol": -15.2, "RPBE": -15.1, "spread": 1.8}}, "host_settled_by_eV": {"r²SCAN": 0.15}, "in_r²SCAN": {"start's_distance_from_the_void_Å": 0.9, "at_the_start": {"neighbours": {"N": {"count": 6, "shortest_Å": 2.31, "mean_Å": 2.81}, "Si": {"count": 3, "shortest_Å": 2.99, "mean_Å": 3.13}, "Zr": {"count": 11, "shortest_Å": 3.17, "mean_Å": 3.79}}, "charge_e": 1.7, "volume_Å³": 21.2, "moment_μB": 0.0, "atoms_near": "N -1.88 -0.46 -1.26; N -0.89 2.18 -0.83; N 2.63 -0.70 -0.15; N 0.62 -2.81 0.32; Si -2.00 1.21 -1.85; Si -0.51 -0.75 3.02; Zr -1.39 -2.76 -0.70; N 1.42 2.68 1.02; N 0.01 -1.97 -2.52; Si -0.07 3.24 0.35; Zr 2.04 -1.83 1.77; Zr 3.01 1.14 0.99; Zr 1.96 -2.36 -1.56; N -2.32 -2.43 1.24"}, "host_atoms_displaced_over_1_Å_at_the_start": {"Si": 1}, "rise_in_the_cell's_pressure_on_insertion_GPa": 0.91, "estimated_change_at_a_relaxed_volume_eV": {"solution_energy": -0.04, "barrier": -0.03}, "at_the_top": {"neighbours": {"N": {"count": 5, "shortest_Å": 2.36, "mean_Å": 2.77}, "Si": {"count": 3, "shortest_Å": 2.9, "mean_Å": 2.95}, "Zr": {"count": 7, "shortest_Å": 3.19, "mean_Å": 3.59}}, "charge_e": null, "moment_μB": 0.0, "atoms_near": "N -0.55 -2.30 0.05; N 2.09 -1.17 -0.36; N -2.43 -0.59 1.25; Si -2.54 1.11 0.86; Si -2.02 1.70 -1.27; Si 1.10 2.17 -1.75; N -1.35 2.11 1.69; Zr 1.37 -2.51 1.43; N 1.91 -0.66 2.51; Zr 3.23 0.05 0.83; Zr -2.83 -1.61 -0.79; N -1.80 -1.68 -2.61"}, "moving_most_across_the_top": "the guest", "at_the_end": {"neighbours": {"N": {"count": 4, "shortest_Å": 2.39, "mean_Å": 2.51}, "Si": {"count": 3, "shortest_Å": 2.91, "mean_Å": 3.1}, "Zr": {"count": 11, "shortest_Å": 3.17, "mean_Å": 3.66}}, "charge_e": null, "moment_μB": 0.0}, "jump_Å": 3.87, "neighbours_left_behind": 14, "other_atoms_that_moved_over_1_Å": ["Zr 2.8"], "band": [[0.0, 0.0], [0.9, 0.09], [1.5, 0.07], [1.6, 0.62], [1.7, 2.34], [1.9, 3.47], [2.2, 3.96], [2.3, 3.88], [2.8, 4.04], [3.3, 3.74], [3.9, 3.33]], "moved_with_spin": false, "rise_in_the_cell's_pressure_from_start_to_top_GPa": 0.33}}, {"cell": 3, "doubts": ["Some of these results are doubtful; see the notes after them."], "solution_energy_eV": {"r²SCAN": -1.69, "PBEsol": -2.23, "RPBE": -1.57}, "barrier_eV": {"r²SCAN": 1.71, "PBEsol": 1.82, "RPBE": 1.37}, "top_over_the_element_eV": {"r²SCAN": 0.02, "PBEsol": -0.41, "RPBE": -0.2}, "end_over_start_eV": {"r²SCAN": 1.03, "PBEsol": 1.1, "RPBE": 0.91}, "log10_of_the_hop's_rate_per_s": {"100 °C": {"r²SCAN": -10.2, "PBEsol": -11.6, "RPBE": -5.6, "spread": 6.0}, "400 °C": {"r²SCAN": 0.4, "PBEsol": -0.5, "RPBE": 2.9, "spread": 3.4}}, "host_settled_in_another_run_by_eV": {"r²SCAN": 0.33}, "in_r²SCAN": {"start's_distance_from_the_void_Å": 1.5, "at_the_start": {"neighbours": {"N": {"count": 4, "shortest_Å": 2.36, "mean_Å": 2.6}, "Si": {"count": 3, "shortest_Å": 2.98, "mean_Å": 3.02}, "Zr": {"count": 9, "shortest_Å": 3.26, "mean_Å": 3.7}}, "charge_e": 1.63, "volume_Å³": 21.0, "moment_μB": 0.0, "atoms_near": "N -1.34 -1.01 -1.67; N 1.85 -0.55 -1.57; N -1.50 -0.28 2.14; N 1.23 -0.80 2.52; Si -0.34 -1.49 2.56; Si 1.08 2.79 -0.53; Si 3.00 0.21 -0.41; N -0.71 -2.81 1.49; Zr -0.90 1.74 2.60; Zr 0.37 -1.31 -3.02; N -2.87 1.66 0.81; Zr -2.60 -2.22 -0.69; Zr -1.68 3.09 -0.29; Zr 2.52 0.84 2.42"}, "host_atoms_displaced_over_1_Å_at_the_start": {"Zr": 3}, "rise_in_the_cell's_pressure_on_insertion_GPa": 1.44, "estimated_change_at_a_relaxed_volume_eV": {"solution_energy": -0.05, "barrier": -0.31}, "at_the_top": {"neighbours": {"N": {"count": 4, "shortest_Å": 2.3, "mean_Å": 2.59}, "Si": {"count": 3, "shortest_Å": 3.13, "mean_Å": 3.17}, "Zr": {"count": 9, "shortest_Å": 3.25, "mean_Å": 3.74}}, "charge_e": 1.76, "volume_Å³": 21.5, "moment_μB": 0.0, "cell's_moment_μB": 1.0, "atoms_near": "N -1.08 -0.84 -1.85; N -0.90 -0.30 2.31; N 2.15 -0.54 -1.28; N -2.30 1.65 0.99; Si 1.52 2.72 -0.23; Si 0.29 -1.49 2.74; Si 3.24 0.25 -0.10; Zr -0.34 1.75 2.72; Zr 0.80 -1.30 -2.88; N 0.00 -2.88 1.77; N -2.14 2.13 -1.66; Zr -1.21 3.28 -0.08; N 1.87 -0.86 2.84"}, "moving_most_across_the_top": "Zr, 3.6 Å from the guest", "at_the_end": {"neighbours": {"N": {"count": 5, "shortest_Å": 2.41, "mean_Å": 2.59}, "Si": {"count": 1, "shortest_Å": 3.21, "mean_Å": 3.21}, "Zr": {"count": 8, "shortest_Å": 3.11, "mean_Å": 3.73}}, "charge_e": 1.9, "volume_Å³": 22.0, "moment_μB": 0.0, "cell's_moment_μB": 0.7}, "jump_Å": 3.03, "neighbours_left_behind": 10, "other_atoms_that_moved_over_1_Å": ["Zr 2.5"], "band": [[0.0, 0.0], [0.3, 0.16], [0.4, 0.44], [0.5, 1.3], [0.6, 1.73], [0.9, 1.57], [0.9, 1.56], [1.6, 1.53], [2.3, 1.42], [3.0, 1.0], [3.0, 1.03]], "band's_warnings": ["neb_end_point"], "moved_with_spin": false, "rise_in_the_cell's_pressure_from_start_to_top_GPa": 1.95}, "notes_on_the_results": {"doubts": ["The motion across the top is chiefly that of other atoms, so the barrier of the hopping atom's own step may differ."]}}, {"cell": 3, "solution_energy_eV": {"r²SCAN": -0.31, "PBEsol": -0.94, "RPBE": -0.11}, "barrier_eV": {"r²SCAN": 2.48, "PBEsol": 2.35, "RPBE": 2.01}, "top_over_the_element_eV": {"r²SCAN": 2.17, "PBEsol": 1.41, "RPBE": 1.89}, "end_over_start_eV": {"r²SCAN": 0.63, "PBEsol": 0.79, "RPBE": 0.38}, "log10_of_the_hop's_rate_per_s": {"100 °C": {"r²SCAN": -20.6, "PBEsol": -18.8, "RPBE": -14.2, "spread": 6.4}, "400 °C": {"r²SCAN": -5.4, "PBEsol": -4.4, "RPBE": -1.9, "spread": 3.5}}, "in_r²SCAN": {"start's_distance_from_the_void_Å": 1.4, "at_the_start": {"neighbours": {"N": {"count": 3, "shortest_Å": 2.29, "mean_Å": 2.43}, "Si": {"count": 1, "shortest_Å": 3.25, "mean_Å": 3.25}, "Zr": {"count": 11, "shortest_Å": 3.18, "mean_Å": 3.68}}, "charge_e": 1.64, "volume_Å³": 22.4, "moment_μB": 0.0, "atoms_near": "N 1.45 -1.68 -0.59; N 1.38 2.01 -0.42; N 1.28 0.10 2.16; Zr 1.79 -2.01 1.70; Si -2.35 -0.92 2.05; Zr -0.11 3.17 -1.31; Zr 1.22 2.37 2.24; Zr -2.49 1.73 1.72; Zr 2.36 1.26 -2.29; Zr -3.51 -0.59 -0.38; N -1.68 3.16 0.23"}, "host_atoms_displaced_over_1_Å_at_the_start": {"N": 1, "Si": 1, "Zr": 1}, "rise_in_the_cell's_pressure_on_insertion_GPa": 1.1, "estimated_change_at_a_relaxed_volume_eV": {"solution_energy": -0.04, "barrier": -0.29}, "at_the_top": {"neighbours": {"N": {"count": 4, "shortest_Å": 2.3, "mean_Å": 2.42}, "Si": {"count": 2, "shortest_Å": 2.92, "mean_Å": 3.24}, "Zr": {"count": 9, "shortest_Å": 2.95, "mean_Å": 3.5}}, "charge_e": 1.47, "volume_Å³": 20.2, "moment_μB": 0.0, "atoms_near": "N -0.71 2.18 -0.15; N -0.71 -2.13 -0.57; N -0.80 -0.09 2.22; N 1.42 -0.27 -2.27; Si 2.64 0.08 1.25; Zr 0.02 1.31 -2.64; Zr 1.35 -2.33 -1.30; Zr -0.61 -2.44 1.66; Zr -1.05 2.27 2.17; Si 1.80 2.12 2.22"}, "moving_most_across_the_top": "the guest", "at_the_end": {"neighbours": {"N": {"count": 4, "shortest_Å": 2.52, "mean_Å": 2.57}, "Si": {"count": 2, "shortest_Å": 2.81, "mean_Å": 2.89}, "Zr": {"count": 10, "shortest_Å": 3.13, "mean_Å": 3.51}}, "charge_e": 1.35, "volume_Å³": 20.2, "moment_μB": 0.0}, "jump_Å": 3.62, "neighbours_left_behind": 9, "other_atoms_that_moved_over_1_Å": ["Si 2.6", "Zr 1.4", "N 1.4", "Si 1.2"], "band": [[0.0, 0.0], [0.2, 0.11], [1.4, 2.21], [2.2, 2.51], [3.1, 2.02], [3.5, 1.35], [3.6, 0.58]], "other_bands'_tops_eV": ["2.54", "3.05 (unfinished)", "3.14 (unfinished)"], "proposed_paths_that_gave_no_band": 2, "moved_with_spin": false, "rise_in_the_cell's_pressure_from_start_to_top_GPa": 1.95}}], "run_times": ["a search for paths on the learned potential PET-MAD-S 1.6 (113 atoms): 2,603 s on 16 vCPUs (Intel Xeon).", "r²SCAN relaxations and elastic bands in our DFT code, for a guest in a void, 12 runs (113 atoms): 23 to 117 s each on one H100.", "searches for saddles and their ends with a learned potential, and not DFT, 6 runs (113 atoms): 13 to 28 s each on one shared H100.", "a search for paths on the learned potential PET-MAD-S 1.6, 2 runs (113 atoms): 1,649 to 2,957 s each on 4 vCPUs (AMD EPYC).", "searches for lower electronic states, and single points in r²SCAN, PBEsol and RPBE, in our DFT code, 9 runs (112 to 113 atoms): 25 to 118 s each on one H100.", "r²SCAN relaxation of an element's crystal in our DFT code (4 atoms): 338 s on 8 vCPUs (AMD EPYC).", "PBEsol relaxation of an element's crystal in our DFT code (4 atoms): 19 s on 8 vCPUs (AMD EPYC).", "RPBE relaxation of an element's crystal in our DFT code (4 atoms): 20 s on 8 vCPUs (AMD EPYC).", "searches for lower electronic states, and single points in r²SCAN, PBEsol and RPBE, in our DFT code, 3 runs (112 atoms): 25 to 44 s each on one H200."]}